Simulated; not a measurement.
{"formula": "CeAuSb", "space_group": "P6_3/mmc", "property": "altermagnetism and spin splitting", "method": {"name": "r²SCAN+rVV10", "program": "dft", "known_error": "Its classing of a given order agreed with a second analysis for all 137 antiferromagnets in our tests, so it is as sure as the calculated order and structure."}, "notes": ["The values leave out spin–orbit coupling.", "The remaining notes are on the crystal's structure and ground state.", "r²SCAN leaves the 4f electron of trivalent Ce at the Fermi level, which can make an insulator a metal. A partly filled 4f shell has several states in r²SCAN, and a calculation can end in one that is up to 0.1 eV per atom above the lowest.", "r²SCAN+rVV10 can give a metal moments that are too large, or that the real one lacks, and can choose the wrong order."], "caution": "The crystal's structure or ground state is in some doubt; see the notes after the results.", "values": {"is_altermagnet": false, "largest_spin_moment_within_a_sphere_μB": 1.08, "best_other_order_less_best_altermagnet_meV_per_magnetic_atom": -42}, "structure": {"cell": {"a": 4.631, "c": 16.825}, "sites": [["Ce", "2a", 0, 0, 0], ["Ce", "2b", 0, 0, 0.25], ["Au", "4f", "1/3", "2/3", 0.1621], ["Sb", "4f", "1/3", "2/3", 0.6109]], "relaxed_in": "r²SCAN+rVV10", "starting_structure": "a measured one from the Crystallography Open Database"}, "ground_state": {"method": "r²SCAN+rVV10", "program": "dft", "energy_above_hull_meV_per_atom": 0, "magnetic_order": "antiferromagnetic", "kind_of_order_is_decided_in_this_method": false}, "notes_on_the_results": {"notes": ["In the calculated order, spins are opposed in half of the Ce1–Ce2 pairs at 4.21 Å and in 2/3 of the Ce1–Ce1 pairs at 4.63 Å. An element's sites are numbered as they come in the structure. The real crystal's pattern can be another.", "It isn't an altermagnet, since a translation takes one spin's atoms to the other's, which makes the two spins' bands the same at every k-point. Of the orders that were searched, the best altermagnet lies 42 meV per Ce higher. That compares the best order of each sort on the structure and k-points of the search's rougher runs, and so leaves out what each gains by relaxing.", "The remaining notes are on the crystal's structure and ground state.", "Learned potentials relaxed some other structures of this formula and put them higher, and DFT didn't calculate them, so one may still be lower.", "The magnetic order is undecided, since the lowest states are too close to rank with confidence.", "The ground state's bands, in r²SCAN+rVV10, touch or overlap only slightly, and that functional can close a real gap."]}}